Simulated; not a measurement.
{"series": "H, at the dangling bond that H102 leaves in a stack of HfO₂/SiO₂ on Si(001), and in stacks of the same bonding, by the channel's share of Ge", "what_changes": "the channel's share of Ge", "about": "These values are gathered from the members' own records, and the series may have further members that aren't given here. A pair of members is compared in the methods that have both. The methods disagree on it if two put it in opposite orders, each by more than any stated margin, and it's otherwise too close to tell if one is within that margin. Signs are counted likewise. A percentage is null where the mean size is within the margin. Agreement between methods doesn't show that they're right.", "quantities": [{"quantity": "the binding energy against the free atoms or radicals, in eV, with the Fermi level at mid-gap in the material that each member names", "methods_and_checks": [{"for": ["0%: a dangling bond on Si, backed by two Si and one O, with Si"], "about": "Plane-wave PAW DFT, with waves that fade out about a cutoff of 510 eV and end at 561, the one k-point (¼, ¼, ¼) and 0.01 eV of Gaussian smearing. The meta-GGA r²SCAN and the screened hybrid HSE06 each relaxed all the atoms, at a fixed lattice. The learned potential PET-MAD proposed the forms. Each defect is in its lowest held charge, and a group such as OH is whole unless a note says otherwise. A layer's band edges are calculated apart, in the same functional on a k-mesh, and lined up by the potential at its inner atoms. They are the bulk material's, and lack a thin layer's confinement, though a monolayer's are those of the lone sheet. A crystal's have r²SCAN's shift from spin–orbit coupling, which nothing else has, and a glass's lie in the tails of its bands. Against 10 measured activation energies of H₂'s reaction with dangling bonds and of the H's loss, with zero-point terms, HSE06 was 0.35 eV off on average (16% of their size). That missed our marks, but beat predicting no change between like cases. The others' mean misses were: HISS 0.36 eV (17%), r²SCAN 0.39 eV (18%). At the Si and Ge of a channel, its barriers counted from H₂ in the gas were on average 0.33 eV too low (21%), and its energies to free an H atom 0.48 eV too high (18%). Some of the measured barriers count from H₂ dissolved in the oxide, which could move that first error by 0.1 eV (6%) either way. Those are all in Si, SiGe, SiC or SiO₂, and no other material's, passivant's or step's energy was checked. r²SCAN's anharmonic X–H stretches were on average 2.6% from 12 measured ones, some of them on free surfaces. That failed our check, as it did no better between like cases than predicting no change. Against 10 measured levels of dangling bonds at Si and SiC under SiO₂, HSE06 was 0.58 eV off on average (28% of the gap). That failed our check, as it did no better between like cases than predicting no change. On Si its +1/0 levels were on average 0.31 eV too low (28%), and its 0/−1 levels 0.13 eV too high (12%). On SiC those of a C adatom over a second-layer C, which may not be the measured centre, were 2.01 eV too high (62%). Against 46 measured levels of main-group defects in bulk crystals, placed in the middle of such stacks' channels, HSE06 gave a value for 43, and was 0.13 eV off on average (7% of the gap). That missed our marks, but beat predicting no change between like cases. Against 24 measured levels of transition metals placed likewise, HSE06 was 0.18 eV off on average (13% of the gap). That passed our check. Against 9 measured levels in insulators, which are less surely assigned, HSE06 gave a value for 7, and was 0.54 eV off on average (8% of the insulator's calculated gap), mostly too low. That missed our marks, but beat predicting no change between like cases. Against 36 measured valence offsets at insulators, HSE06 was 0.73 eV off on average (36% of their size), mostly too low. That missed our marks, but beat predicting no change between like cases. HSE06's isotropic hyperfine couplings were a median of 22% from 9 measured ones. That missed our marks, but beat predicting no change between like cases. For HfO₂/SiO₂ on Si(001), the HSE06 barrier for holes from Si into amorphous SiO₂, as a mean over its interfaces, is 0.61 eV (14%) under the median of 4 laboratories' measurements. For HfO₂/SiO₂ on Si(001), the HSE06 barrier for holes from amorphous HfO₂ into amorphous SiO₂, as a mean over its interfaces, is 0.54 eV (53%) under the median of 2 laboratories' measurements. For HfO₂/SiO₂ on Si(001), the HSE06 barrier for electrons from the valence edge of Si into amorphous SiO₂, as a mean over its interfaces, is 0.63 eV (15%) under the median of 2 laboratories' measurements. "}, {"for": ["25%: a dangling bond on Si, backed by one Ge, one O and one Si, with Si₀.₇₅Ge₀.₂₅"], "about": "Plane-wave PAW DFT, with waves that fade out about a cutoff of 510 eV and end at 561, the one k-point (¼, ¼, ¼) and 0.01 eV of Gaussian smearing. The meta-GGA r²SCAN and the screened hybrid HSE06 each relaxed all the atoms, at a fixed lattice. The learned potential PET-MAD proposed the forms. Each defect is in its lowest held charge, and a group such as OH is whole unless a note says otherwise. A layer's band edges are calculated apart, in the same functional on a k-mesh, and lined up by the potential at its inner atoms. They are the bulk material's, and lack a thin layer's confinement, though a monolayer's are those of the lone sheet. A crystal's have r²SCAN's shift from spin–orbit coupling, which nothing else has, and a glass's lie in the tails of its bands. Against 10 measured activation energies of H₂'s reaction with dangling bonds and of the H's loss, with zero-point terms, HSE06 was 0.35 eV off on average (16% of their size). That missed our marks, but beat predicting no change between like cases. The others' mean misses were: HISS 0.36 eV (17%), r²SCAN 0.39 eV (18%). At the Si and Ge of a channel, its barriers counted from H₂ in the gas were on average 0.33 eV too low (21%), and its energies to free an H atom 0.48 eV too high (18%). Some of the measured barriers count from H₂ dissolved in the oxide, which could move that first error by 0.1 eV (6%) either way. Those are all in Si, SiGe, SiC or SiO₂, and no other material's, passivant's or step's energy was checked. r²SCAN's anharmonic X–H stretches were on average 2.6% from 12 measured ones, some of them on free surfaces. That failed our check, as it did no better between like cases than predicting no change. Against 10 measured levels of dangling bonds at Si and SiC under SiO₂, HSE06 was 0.58 eV off on average (28% of the gap). That failed our check, as it did no better between like cases than predicting no change. On Si its +1/0 levels were on average 0.31 eV too low (28%), and its 0/−1 levels 0.13 eV too high (12%). On SiC those of a C adatom over a second-layer C, which may not be the measured centre, were 2.01 eV too high (62%). Against 46 measured levels of main-group defects in bulk crystals, placed in the middle of such stacks' channels, HSE06 gave a value for 43, and was 0.13 eV off on average (7% of the gap). That missed our marks, but beat predicting no change between like cases. Against 24 measured levels of transition metals placed likewise, HSE06 was 0.18 eV off on average (13% of the gap). That passed our check. Against 9 measured levels in insulators, which are less surely assigned, HSE06 gave a value for 7, and was 0.54 eV off on average (8% of the insulator's calculated gap), mostly too low. That missed our marks, but beat predicting no change between like cases. Against 36 measured valence offsets at insulators, HSE06 was 0.73 eV off on average (36% of their size), mostly too low. That missed our marks, but beat predicting no change between like cases. HSE06's isotropic hyperfine couplings were a median of 22% from 9 measured ones. That missed our marks, but beat predicting no change between like cases. For HfO₂/SiO₂ on Si₀.₇₅Ge₀.₂₅(001), the HSE06 barrier for holes from amorphous HfO₂ into amorphous SiO₂, as a mean over its interfaces, is 0.54 eV (53%) under the median of 2 laboratories' measurements. "}, {"for": ["50%: a dangling bond on Si, backed by one Ge, one O and one Si, with Si₀.₅Ge₀.₅"], "about": "Plane-wave PAW DFT, with waves that fade out about a cutoff of 510 eV and end at 561, the one k-point (¼, ¼, ¼) and 0.01 eV of Gaussian smearing. The meta-GGA r²SCAN and the screened hybrid HSE06 each relaxed all the atoms, at a fixed lattice. The learned potential PET-MAD proposed the forms. Each defect is in its lowest held charge, and a group such as OH is whole unless a note says otherwise. A layer's band edges are calculated apart, in the same functional on a k-mesh, and lined up by the potential at its inner atoms. They are the bulk material's, and lack a thin layer's confinement, though a monolayer's are those of the lone sheet. A crystal's have r²SCAN's shift from spin–orbit coupling, which nothing else has, and a glass's lie in the tails of its bands. Against 10 measured activation energies of H₂'s reaction with dangling bonds and of the H's loss, with zero-point terms, HSE06 was 0.35 eV off on average (16% of their size). That missed our marks, but beat predicting no change between like cases. The others' mean misses were: HISS 0.36 eV (17%), r²SCAN 0.39 eV (18%). At the Si and Ge of a channel, its barriers counted from H₂ in the gas were on average 0.33 eV too low (21%), and its energies to free an H atom 0.48 eV too high (18%). Some of the measured barriers count from H₂ dissolved in the oxide, which could move that first error by 0.1 eV (6%) either way. Those are all in Si, SiGe, SiC or SiO₂, and no other material's, passivant's or step's energy was checked. r²SCAN's anharmonic X–H stretches were on average 2.6% from 12 measured ones, some of them on free surfaces. That failed our check, as it did no better between like cases than predicting no change. Against 10 measured levels of dangling bonds at Si and SiC under SiO₂, HSE06 was 0.58 eV off on average (28% of the gap). That failed our check, as it did no better between like cases than predicting no change. On Si its +1/0 levels were on average 0.31 eV too low (28%), and its 0/−1 levels 0.13 eV too high (12%). On SiC those of a C adatom over a second-layer C, which may not be the measured centre, were 2.01 eV too high (62%). Against 46 measured levels of main-group defects in bulk crystals, placed in the middle of such stacks' channels, HSE06 gave a value for 43, and was 0.13 eV off on average (7% of the gap). That missed our marks, but beat predicting no change between like cases. Against 24 measured levels of transition metals placed likewise, HSE06 was 0.18 eV off on average (13% of the gap). That passed our check. Against 9 measured levels in insulators, which are less surely assigned, HSE06 gave a value for 7, and was 0.54 eV off on average (8% of the insulator's calculated gap), mostly too low. That missed our marks, but beat predicting no change between like cases. Against 36 measured valence offsets at insulators, HSE06 was 0.73 eV off on average (36% of their size), mostly too low. That missed our marks, but beat predicting no change between like cases. HSE06's isotropic hyperfine couplings were a median of 22% from 9 measured ones. That missed our marks, but beat predicting no change between like cases. For HfO₂/SiO₂ on Si₀.₅Ge₀.₅(001), the HSE06 barrier for holes from amorphous HfO₂ into amorphous SiO₂, as a mean over its interfaces, is 0.54 eV (53%) under the median of 2 laboratories' measurements. For HfO₂/SiO₂ on Si₀.₅Ge₀.₅(001), the HSE06 barrier for electrons from Si₀.₅Ge₀.₅ into amorphous SiO₂, as a mean over its interfaces, is 0.75 eV (24%) under one laboratory's measurement. "}], "members": [{"member": "0%: a dangling bond on Si, backed by two Si and one O, with Si", "HSE06": 3.52, "HISS": 3.6, "r²SCAN": 3.55}, {"member": "25%: a dangling bond on Si, backed by one Ge, one O and one Si, with Si₀.₇₅Ge₀.₂₅", "HSE06": 3.51, "HISS": 3.59, "r²SCAN": 3.54}, {"member": "50%: a dangling bond on Si, backed by one Ge, one O and one Si, with Si₀.₅Ge₀.₅", "HSE06": 3.52, "HISS": 3.6, "r²SCAN": 3.55}], "agreement": {"margin": 0.05, "all methods": {"on_each_member's_sign": {"agree": 3, "disagree": 0}, "on_each_pair's_order": {"agree": 0, "disagree": 0, "too_close_to_tell": 3}}, "HISS against HSE06": {"on_each_member's_sign": {"agree": 3, "disagree": 0}, "on_each_pair's_order": {"agree": 0, "disagree": 0, "too_close_to_tell": 3}, "mean_difference": 0.08, "mean_absolute_difference_as_percent_of_the_mean_size": 2.3, "mean_absolute_difference_in_changes_between_members_as_percent_of_their_mean_size": null}, "r²SCAN against HSE06": {"on_each_member's_sign": {"agree": 3, "disagree": 0}, "on_each_pair's_order": {"agree": 0, "disagree": 0, "too_close_to_tell": 3}, "mean_difference": 0.03, "mean_absolute_difference_as_percent_of_the_mean_size": 0.9, "mean_absolute_difference_in_changes_between_members_as_percent_of_their_mean_size": null}}}, {"quantity": "the energy that passivation takes up, in eV, with atoms exchanged with their elements and the Fermi level at mid-gap in the material that each member names", "methods_and_checks": [{"for": ["0%: a dangling bond on Si, backed by two Si and one O, with Si"], "about": "Plane-wave PAW DFT, with waves that fade out about a cutoff of 510 eV and end at 561, the one k-point (¼, ¼, ¼) and 0.01 eV of Gaussian smearing. The meta-GGA r²SCAN and the screened hybrid HSE06 each relaxed all the atoms, at a fixed lattice. The learned potential PET-MAD proposed the forms. Each defect is in its lowest held charge, and a group such as OH is whole unless a note says otherwise. A layer's band edges are calculated apart, in the same functional on a k-mesh, and lined up by the potential at its inner atoms. They are the bulk material's, and lack a thin layer's confinement, though a monolayer's are those of the lone sheet. A crystal's have r²SCAN's shift from spin–orbit coupling, which nothing else has, and a glass's lie in the tails of its bands. Against 10 measured activation energies of H₂'s reaction with dangling bonds and of the H's loss, with zero-point terms, HSE06 was 0.35 eV off on average (16% of their size). That missed our marks, but beat predicting no change between like cases. The others' mean misses were: HISS 0.36 eV (17%), r²SCAN 0.39 eV (18%). At the Si and Ge of a channel, its barriers counted from H₂ in the gas were on average 0.33 eV too low (21%), and its energies to free an H atom 0.48 eV too high (18%). Some of the measured barriers count from H₂ dissolved in the oxide, which could move that first error by 0.1 eV (6%) either way. Those are all in Si, SiGe, SiC or SiO₂, and no other material's, passivant's or step's energy was checked. r²SCAN's anharmonic X–H stretches were on average 2.6% from 12 measured ones, some of them on free surfaces. That failed our check, as it did no better between like cases than predicting no change. Against 10 measured levels of dangling bonds at Si and SiC under SiO₂, HSE06 was 0.58 eV off on average (28% of the gap). That failed our check, as it did no better between like cases than predicting no change. On Si its +1/0 levels were on average 0.31 eV too low (28%), and its 0/−1 levels 0.13 eV too high (12%). On SiC those of a C adatom over a second-layer C, which may not be the measured centre, were 2.01 eV too high (62%). Against 46 measured levels of main-group defects in bulk crystals, placed in the middle of such stacks' channels, HSE06 gave a value for 43, and was 0.13 eV off on average (7% of the gap). That missed our marks, but beat predicting no change between like cases. Against 24 measured levels of transition metals placed likewise, HSE06 was 0.18 eV off on average (13% of the gap). That passed our check. Against 9 measured levels in insulators, which are less surely assigned, HSE06 gave a value for 7, and was 0.54 eV off on average (8% of the insulator's calculated gap), mostly too low. That missed our marks, but beat predicting no change between like cases. Against 36 measured valence offsets at insulators, HSE06 was 0.73 eV off on average (36% of their size), mostly too low. That missed our marks, but beat predicting no change between like cases. HSE06's isotropic hyperfine couplings were a median of 22% from 9 measured ones. That missed our marks, but beat predicting no change between like cases. For HfO₂/SiO₂ on Si(001), the HSE06 barrier for holes from Si into amorphous SiO₂, as a mean over its interfaces, is 0.61 eV (14%) under the median of 4 laboratories' measurements. For HfO₂/SiO₂ on Si(001), the HSE06 barrier for holes from amorphous HfO₂ into amorphous SiO₂, as a mean over its interfaces, is 0.54 eV (53%) under the median of 2 laboratories' measurements. For HfO₂/SiO₂ on Si(001), the HSE06 barrier for electrons from the valence edge of Si into amorphous SiO₂, as a mean over its interfaces, is 0.63 eV (15%) under the median of 2 laboratories' measurements. "}, {"for": ["25%: a dangling bond on Si, backed by one Ge, one O and one Si, with Si₀.₇₅Ge₀.₂₅"], "about": "Plane-wave PAW DFT, with waves that fade out about a cutoff of 510 eV and end at 561, the one k-point (¼, ¼, ¼) and 0.01 eV of Gaussian smearing. The meta-GGA r²SCAN and the screened hybrid HSE06 each relaxed all the atoms, at a fixed lattice. The learned potential PET-MAD proposed the forms. Each defect is in its lowest held charge, and a group such as OH is whole unless a note says otherwise. A layer's band edges are calculated apart, in the same functional on a k-mesh, and lined up by the potential at its inner atoms. They are the bulk material's, and lack a thin layer's confinement, though a monolayer's are those of the lone sheet. A crystal's have r²SCAN's shift from spin–orbit coupling, which nothing else has, and a glass's lie in the tails of its bands. Against 10 measured activation energies of H₂'s reaction with dangling bonds and of the H's loss, with zero-point terms, HSE06 was 0.35 eV off on average (16% of their size). That missed our marks, but beat predicting no change between like cases. The others' mean misses were: HISS 0.36 eV (17%), r²SCAN 0.39 eV (18%). At the Si and Ge of a channel, its barriers counted from H₂ in the gas were on average 0.33 eV too low (21%), and its energies to free an H atom 0.48 eV too high (18%). Some of the measured barriers count from H₂ dissolved in the oxide, which could move that first error by 0.1 eV (6%) either way. Those are all in Si, SiGe, SiC or SiO₂, and no other material's, passivant's or step's energy was checked. r²SCAN's anharmonic X–H stretches were on average 2.6% from 12 measured ones, some of them on free surfaces. That failed our check, as it did no better between like cases than predicting no change. Against 10 measured levels of dangling bonds at Si and SiC under SiO₂, HSE06 was 0.58 eV off on average (28% of the gap). That failed our check, as it did no better between like cases than predicting no change. On Si its +1/0 levels were on average 0.31 eV too low (28%), and its 0/−1 levels 0.13 eV too high (12%). On SiC those of a C adatom over a second-layer C, which may not be the measured centre, were 2.01 eV too high (62%). Against 46 measured levels of main-group defects in bulk crystals, placed in the middle of such stacks' channels, HSE06 gave a value for 43, and was 0.13 eV off on average (7% of the gap). That missed our marks, but beat predicting no change between like cases. Against 24 measured levels of transition metals placed likewise, HSE06 was 0.18 eV off on average (13% of the gap). That passed our check. Against 9 measured levels in insulators, which are less surely assigned, HSE06 gave a value for 7, and was 0.54 eV off on average (8% of the insulator's calculated gap), mostly too low. That missed our marks, but beat predicting no change between like cases. Against 36 measured valence offsets at insulators, HSE06 was 0.73 eV off on average (36% of their size), mostly too low. That missed our marks, but beat predicting no change between like cases. HSE06's isotropic hyperfine couplings were a median of 22% from 9 measured ones. That missed our marks, but beat predicting no change between like cases. For HfO₂/SiO₂ on Si₀.₇₅Ge₀.₂₅(001), the HSE06 barrier for holes from amorphous HfO₂ into amorphous SiO₂, as a mean over its interfaces, is 0.54 eV (53%) under the median of 2 laboratories' measurements. "}, {"for": ["50%: a dangling bond on Si, backed by one Ge, one O and one Si, with Si₀.₅Ge₀.₅"], "about": "Plane-wave PAW DFT, with waves that fade out about a cutoff of 510 eV and end at 561, the one k-point (¼, ¼, ¼) and 0.01 eV of Gaussian smearing. The meta-GGA r²SCAN and the screened hybrid HSE06 each relaxed all the atoms, at a fixed lattice. The learned potential PET-MAD proposed the forms. Each defect is in its lowest held charge, and a group such as OH is whole unless a note says otherwise. A layer's band edges are calculated apart, in the same functional on a k-mesh, and lined up by the potential at its inner atoms. They are the bulk material's, and lack a thin layer's confinement, though a monolayer's are those of the lone sheet. A crystal's have r²SCAN's shift from spin–orbit coupling, which nothing else has, and a glass's lie in the tails of its bands. Against 10 measured activation energies of H₂'s reaction with dangling bonds and of the H's loss, with zero-point terms, HSE06 was 0.35 eV off on average (16% of their size). That missed our marks, but beat predicting no change between like cases. The others' mean misses were: HISS 0.36 eV (17%), r²SCAN 0.39 eV (18%). At the Si and Ge of a channel, its barriers counted from H₂ in the gas were on average 0.33 eV too low (21%), and its energies to free an H atom 0.48 eV too high (18%). Some of the measured barriers count from H₂ dissolved in the oxide, which could move that first error by 0.1 eV (6%) either way. Those are all in Si, SiGe, SiC or SiO₂, and no other material's, passivant's or step's energy was checked. r²SCAN's anharmonic X–H stretches were on average 2.6% from 12 measured ones, some of them on free surfaces. That failed our check, as it did no better between like cases than predicting no change. Against 10 measured levels of dangling bonds at Si and SiC under SiO₂, HSE06 was 0.58 eV off on average (28% of the gap). That failed our check, as it did no better between like cases than predicting no change. On Si its +1/0 levels were on average 0.31 eV too low (28%), and its 0/−1 levels 0.13 eV too high (12%). On SiC those of a C adatom over a second-layer C, which may not be the measured centre, were 2.01 eV too high (62%). Against 46 measured levels of main-group defects in bulk crystals, placed in the middle of such stacks' channels, HSE06 gave a value for 43, and was 0.13 eV off on average (7% of the gap). That missed our marks, but beat predicting no change between like cases. Against 24 measured levels of transition metals placed likewise, HSE06 was 0.18 eV off on average (13% of the gap). That passed our check. Against 9 measured levels in insulators, which are less surely assigned, HSE06 gave a value for 7, and was 0.54 eV off on average (8% of the insulator's calculated gap), mostly too low. That missed our marks, but beat predicting no change between like cases. Against 36 measured valence offsets at insulators, HSE06 was 0.73 eV off on average (36% of their size), mostly too low. That missed our marks, but beat predicting no change between like cases. HSE06's isotropic hyperfine couplings were a median of 22% from 9 measured ones. That missed our marks, but beat predicting no change between like cases. For HfO₂/SiO₂ on Si₀.₅Ge₀.₅(001), the HSE06 barrier for holes from amorphous HfO₂ into amorphous SiO₂, as a mean over its interfaces, is 0.54 eV (53%) under the median of 2 laboratories' measurements. For HfO₂/SiO₂ on Si₀.₅Ge₀.₅(001), the HSE06 barrier for electrons from Si₀.₅Ge₀.₅ into amorphous SiO₂, as a mean over its interfaces, is 0.75 eV (24%) under one laboratory's measurement. "}], "members": [{"member": "0%: a dangling bond on Si, backed by two Si and one O, with Si", "HSE06": -1.26, "HISS": -1.34, "r²SCAN": -1.22}, {"member": "25%: a dangling bond on Si, backed by one Ge, one O and one Si, with Si₀.₇₅Ge₀.₂₅", "HSE06": -1.24, "HISS": -1.33, "r²SCAN": -1.21}, {"member": "50%: a dangling bond on Si, backed by one Ge, one O and one Si, with Si₀.₅Ge₀.₅", "HSE06": -1.25, "HISS": -1.34, "r²SCAN": -1.22}], "agreement": {"margin": 0.05, "all methods": {"on_each_member's_sign": {"agree": 3, "disagree": 0}, "on_each_pair's_order": {"agree": 0, "disagree": 0, "too_close_to_tell": 3}}, "HISS against HSE06": {"on_each_member's_sign": {"agree": 3, "disagree": 0}, "on_each_pair's_order": {"agree": 0, "disagree": 0, "too_close_to_tell": 3}, "mean_difference": -0.0867, "mean_absolute_difference_as_percent_of_the_mean_size": 6.9, "mean_absolute_difference_in_changes_between_members_as_percent_of_their_mean_size": null}, "r²SCAN against HSE06": {"on_each_member's_sign": {"agree": 3, "disagree": 0}, "on_each_pair's_order": {"agree": 0, "disagree": 0, "too_close_to_tell": 3}, "mean_difference": 0.0333, "mean_absolute_difference_as_percent_of_the_mean_size": 2.7, "mean_absolute_difference_in_changes_between_members_as_percent_of_their_mean_size": null}}}]}